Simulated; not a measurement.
{"formula": "Cr5O12", "space_group": "Pbcn", "property": "orbital make-up of the electronic states", "method": {"name": "r²SCAN+U (U = 1 eV on Cr), with Löwdin's projections of the states", "program": "our DFT code", "known_error": "In our tests on eleven compounds of Cr to Ni, VASP's U, which acts on other orbitals than our DFT code's, gave the d states 1 to 9 points more of the valence edge, in one made the lowest empty state another band's, and moved the d states' centre up by up to 0.4 eV and the anion's p down by up to 0.6 in the five where those were compared, while another choice of orbitals often changes a share by 10 to 60% of itself."}, "notes": ["Our DFT code projects the states on free atoms' orbitals, made orthogonal by Löwdin's method, and our own script averages over energy, so counts and shares are approximate.", "A shell's centre is the mean energy of the middle 80% of its filled states, over all its element's atoms, and its marks are the means around their 10% and 90% points. Its count includes its share of the bonds, so a formally empty shell has one too.", "What a shell has below the lowest energy that is counted, as in the 2s bands of N, O and F, is left out, so its count can be short.", "Energies are from the valence-band top, and states are counted down to −12 eV. A shell may have gaps between its marks, so its centre is a mean and needn't be a level. Weight in a distant band can pull a mark far out, and the centre too.", "The U lowers the filled states of the shell that it acts on and raises the empty ones, so these figures depend on its size.", "The shares of the highest filled and the lowest empty state are means over any states that are degenerate with them. Those within 0.3 eV can differ, since a flatter band nearby can outweigh that state.", "The rest of the states lies in shells that aren't named, such as most elements' outer s, or in no orbital, as between the atoms. Most metals' empty p shells aren't projected on, so their neighbours' counts and shares take in part of that weight.", "The remaining notes are on the crystal's structure and ground state.", "In our tests on oxides, the gap in r²SCAN with a U missed measured ones by 0.5 eV on average, and was about as often too wide as too narrow.", "r²SCAN+U can choose the wrong magnetic order, or give one to a crystal that really has none."], "structure": {"cell": {"a": 12.022, "b": 8.213, "c": 8.19}, "sites": [["Cr", "4c", 0, 0.1054, 0.25], ["Cr", "8d", 0.0869, 0.2521, 0.6101], ["Cr", "8d", 0.172, 0.3892, 0.9743], ["O", "8d", 0.0707, 0.2241, 0.3758], ["O", "8d", 0.0794, 0.2753, 0.8544], ["O", "8d", 0.0798, 0.0138, 0.6421], ["O", "8d", 0.0998, 0.4863, 0.5916], ["O", "8d", 0.2465, 0.4926, 0.8598], ["O", "8d", 0.2477, 0.2294, 0.589]], "relaxed_in": "r²SCAN+U (U = 1 eV on Cr)", "starting_structure": "a calculated one from the Materials Project"}, "values": {"filled_shells": {"Cr 3d": {"electrons_per_atom": 3.9, "centre_eV": -3.54, "lower_mark_eV": -5.3, "upper_mark_eV": -0.3}, "O 2p": {"electrons_per_atom": 4.7, "centre_eV": -3.05, "lower_mark_eV": -5.2, "upper_mark_eV": -1.1}}, "shares_within_0.3_eV_of_the_valence_band_top_percent": {"Cr 3d": 54, "O 2p": 43, "the rest": 3}, "shares_within_0.3_eV_of_the_conduction_band_bottom_percent": {"Cr 3d": 64, "O 2p": 30, "the rest": 7}, "shares_of_the_highest_filled_state_percent": {"Cr 3d": 50, "O 2p": 48, "the rest": 2}, "shares_of_the_lowest_empty_state_percent": {"Cr 3d": 69, "O 2p": 25, "the rest": 6}}, "ground_state": {"method": "r²SCAN+U", "program": "our DFT code", "energy_above_hull_meV_per_atom": 15, "magnetic_order": "antiferromagnetic"}, "notes_on_the_results": {"notes": ["The remaining notes are on the crystal's structure and ground state.", "The crystal lies 15 meV per atom above another structure of this formula, one from the Materials Project in space group Pbcn too but with its atoms arranged differently."]}, "run_times": {"this_property": ["Our DFT code, r²SCAN+U single point with density of states (68 atoms, 3×3×3 k-mesh, 245-point k-mesh for the density of states, spin-polarised): 8.0 min on 16 vCPUs (AMD EPYC)."]}}